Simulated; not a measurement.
{"material": "amorphous SiO₂/largely crystalline HfO₂ with an oxide layer of 75% W and 25% Rb", "family": "dipole layers between amorphous silica and largely crystalline hafnia", "design": {"dopant": "W", "codopant": "Rb", "share": 25}, "added_cations_1e14_per_cm2": {"Rb": 1.81, "W": 5.44}, "method": "Learned potentials made this structure. NEP89 quenched the two films, and PET-MAD relaxed them, and then, with every mass set to 25 u, melted the middle of the stack at 5000 K, held it at 3200 K for 4.5 ps, cooled it to 1400 K in 9 ps and then to 100 K, and relaxed it. r²SCAN at 500 eV (PAW, Γ point, dipole correction) then relaxed it for up to 12 steps, towards 0.12 eV/Å. Atoms tagged 0 stayed where the potentials put them, and those tagged 2 moved as one body. The undoped stacks' and crystalline oxides' values were calculated beforehand in the DFT code, with the same PAW files. A threshold shift is the vacuum step of a blank, which is the same stack with a layer of HfO₂, less this stack's.", "check_against_measurements": "This method missed its check: for six elements, differences between mean shifts were 0.32 V off, where 0.25 was allowed and predicting no change gives 0.44. That supports a large change's direction, and not its size. The other quantities are unchecked. No measured shift was compared for Rb. No measured shift was compared for W.", "limits": "There is no silicon channel, gate metal or fixed charge, and the layer was put at the interface by hand. The potentials have no explicit long-range electrostatics. PET-MAD's energies favour large dipoles more than r²SCAN's do, so it probably exaggerates differences between layers. The slab's free faces can set its gap. The melt's height is fixed by an assumed volume for each oxide, which the added thickness mostly repeats.", "note": "This is one small glass. Its step scatters from glass to glass by 0.6 to 1.2 V, depending on the layer, so only the mean of many is a prediction. A state's shares are as the DFT code divides it among the atoms, and another division would give other shares.", "zero_of_the_shifts": "The blank only adds HfO₂ to HfO₂, which should shift nothing, yet its vacuum step lies 0.26 ± 0.05 V from that of the stack with no layer, for an unknown cause. So the zero of these shifts is unsure by about that much, and those from the blank were mostly more negative than the measured ones.", "threshold_shift_of_all_cells_V": {"mean": -0.943, "standard_error": 0.091, "cells": 125, "mean_from_the_stack_with_no_layer": -0.665}, "r2SCAN": {"vacuum_step_hafnia_less_silica_eV": -0.638, "slab_gap_eV": 3.558, "highest_filled_state_shares": {"Si": 0.0, "O": 0.95, "Hf": 0.05, "W": 0.0, "Rb": 0.0}, "lowest_empty_state_shares": {"Si": 0.0, "O": 0.39, "Hf": 0.03, "W": 0.58, "Rb": 0.0}, "threshold_shift_V": -0.905, "largest_force_left_eV_per_angstrom": 0.069, "dopants": {"Rb": {"effective_coordination_number": 5.74, "oxygen_bond_angstrom": 2.91, "share_of_its_oxygens_on_Si": 0.25, "share_of_its_oxygens_on_Hf": 0.33}, "W": {"effective_coordination_number": 3.99, "oxygen_bond_angstrom": 1.795, "share_of_its_oxygens_on_Si": 0.0, "share_of_its_oxygens_on_Hf": 0.38}}, "Si_O_Si_bridges": 48, "oxygens_on_one_Si": 0, "O_O_bonds": 0}, "structure_from_the_learned_potentials": {"cell_angstrom": [10.5, 10.5, 30.0], "elements": "Si O Si Si Si O O O O Si O O Si O O O O O Si O O Si O O Si Si O Si O Si O O O O Si O O Si O Si O O O Si Si O Si Si Si O Si O O O Si O O O O O O O O Si O O O O O Si O O Hf O Hf O O O O O O Hf O O O Hf Hf O Hf O O Hf Hf Hf O O Hf O Hf O O Hf Hf Hf O Hf O O O Hf O O Hf Hf Hf O O O O O O Hf O O Hf O O O O O O O O O O Hf O O Hf Hf O O O O W O W O W O O O O O W O O O O O O O Rb Rb W O W O O O O", "tags": "000010011100010000011100110110011101101110000110110000111001101111001000221212122212212122222111211121122122221122122121122111222221111112111111111111111111111111111111111", "positions_angstrom": [[8.664, 9.329, 6.04], [10.185, 8.838, 5.979], [7.684, 6.596, 5.893], [7.259, 2.282, 8.319], [7.847, 8.85, 11.441], [2.057, 10.131, 5.961], [5.978, 1.662, 7.526], [2.674, 5.514, 11.069], [4.436, 7.362, 11.733], [2.803, 2.384, 8.866], [9.453, 3.037, 5.047], [3.985, 9.291, 7.437], [4.941, 5.082, 6.067], [10.131, 10.406, 9.241], [10.035, 4.465, 7.296], [1.264, 8.725, 8.025], [8.048, 9.364, 7.56], [1.68, 3.224, 8.093], [7.469, 8.053, 8.36], [3.626, 9.732, 12.405], [3.578, 7.292, 9.272], [2.037, 9.885, 12.04], [6.226, 5.941, 5.55], [8.746, 0.332, 5.43], [5.271, 4.353, 8.974], [3.939, 6.367, 10.569], [8.416, 2.32, 7.204], [9.15, 0.752, 10.22], [4.177, 3.178, 9.108], [5.539, 1.998, 5.98], [4.389, 0.881, 5.709], [0.3, 6.129, 12.103], [0.076, 7.972, 10.251], [7.854, 1.411, 9.528], [3.386, 0.126, 6.751], [2.223, 2.035, 10.314], [0.504, 4.898, 9.758], [2.026, 5.938, 5.914], [8.554, 10.306, 11.374], [4.82, 8.935, 11.613], [6.762, 3.711, 8.909], [6.88, 1.986, 5.057], [7.811, 8.13, 5.292], [4.512, 8.522, 8.738], [0.859, 4.606, 8.21], [10.054, 1.907, 10.915], [1.089, 2.089, 11.44], [1.22, 8.806, 6.404], [1.148, 5.044, 11.249], [5.148, 5.34, 10.24], [9.922, 4.499, 5.667], [8.8, 5.603, 5.271], [1.813, 5.718, 7.515], [5.887, 7.891, 8.219], [10.457, 7.698, 11.858], [1.063, 3.61, 12.032], [6.373, 9.045, 12.104], [4.932, 5.23, 7.67], [3.539, 5.602, 5.448], [1.928, 9.761, 10.402], [1.46, 0.866, 12.443], [0.9, 5.006, 5.15], [4.806, 9.44, 10.054], [0.733, 9.219, 9.447], [7.77, 8.192, 9.942], [8.908, 7.949, 12.294], [4.967, 3.49, 5.756], [1.839, 7.519, 5.661], [1.051, 8.683, 12.588], [8.409, 1.913, 5.633], [7.998, 6.759, 7.508], [3.024, 1.074, 7.994], [6.189, 5.2, 23.428], [7.301, 3.45, 23.137], [4.478, 10.451, 20.842], [10.022, 10.447, 22.94], [3.116, 10.421, 19.275], [7.631, 1.701, 24.951], [5.882, 1.757, 21.279], [4.822, 1.697, 24.903], [10.021, 3.443, 22.935], [3.525, 10.447, 24.526], [3.1, 7.117, 15.911], [2.052, 10.446, 23.134], [7.302, 10.452, 23.138], [1.952, 8.752, 19.63], [0.937, 1.697, 23.416], [9.686, 10.353, 16.658], [0.939, 8.697, 23.419], [2.38, 8.698, 24.949], [2.38, 1.7, 24.942], [8.777, 3.447, 24.524], [0.939, 5.196, 23.418], [9.715, 3.427, 20.798], [8.609, 1.691, 21.125], [8.369, 0.018, 19.286], [6.19, 8.701, 23.426], [5.885, 5.091, 21.27], [9.938, 6.978, 20.849], [0.651, 5.119, 21.277], [4.773, 10.45, 22.943], [4.728, 6.971, 20.821], [1.81, 4.971, 19.507], [8.776, 10.449, 24.526], [7.633, 5.198, 24.953], [1.919, 1.644, 19.589], [10.074, 1.698, 24.896], [4.823, 5.198, 24.902], [2.051, 6.947, 23.135], [6.186, 1.7, 23.427], [1.658, 5.053, 14.598], [8.67, 8.577, 20.914], [3.525, 6.946, 24.527], [3.523, 3.447, 24.526], [9.734, 10.454, 20.835], [10.02, 6.946, 22.936], [4.823, 8.697, 24.899], [3.096, 3.359, 19.259], [2.38, 5.197, 24.948], [0.697, 8.703, 21.308], [5.848, 0.02, 19.387], [8.779, 6.947, 24.527], [7.633, 8.703, 24.953], [0.64, 1.715, 21.277], [4.509, 3.454, 20.798], [3.353, 1.683, 21.078], [4.772, 6.948, 22.943], [10.075, 5.195, 24.892], [4.772, 3.447, 22.944], [2.052, 3.449, 23.131], [10.075, 8.692, 24.895], [5.81, 3.395, 19.247], [7.665, 5.491, 17.375], [5.93, 8.796, 21.282], [3.41, 8.599, 21.064], [7.115, 8.891, 19.536], [0.929, 6.899, 19.419], [7.301, 6.951, 23.143], [7.166, 1.69, 19.606], [7.09, 5.012, 19.293], [8.24, 5.88, 14.574], [8.335, 3.357, 19.291], [8.693, 5.435, 20.544], [5.08, 5.862, 17.579], [2.294, 10.184, 16.631], [0.579, 3.351, 19.325], [1.64, 6.093, 15.951], [3.95, 9.5, 16.606], [4.745, 7.544, 17.131], [6.159, 8.469, 17.685], [5.708, 7.137, 15.445], [7.823, 1.114, 14.691], [8.239, 8.31, 15.81], [2.108, 1.332, 17.344], [9.606, 8.488, 16.805], [9.493, 2.758, 16.077], [8.99, 7.988, 18.378], [6.412, 6.93, 19.667], [3.416, 5.405, 20.68], [1.765, 10.261, 15.005], [1.256, 8.882, 17.443], [1.802, 5.091, 17.405], [4.484, 2.86, 16.753], [8.797, 3.508, 13.374], [6.935, 5.743, 15.694], [0.64, 10.432, 19.437], [8.531, 1.336, 16.249], [3.646, 7.652, 18.705], [6.186, 4.255, 15.197], [7.199, 1.638, 17.419], [0.079, 7.098, 15.939]]}, "structure_after_r2SCAN": {"cell_angstrom": [10.5, 10.5, 30.0], "elements": "Si O Si Si Si O O O O Si O O Si O O O O O Si O O Si O O Si Si O Si O Si O O O O Si O O Si O Si O O O Si Si O Si Si Si O Si O O O Si O O O O O O O O Si O O O O O Si O O Hf O Hf O O O O O O Hf O O O Hf Hf O Hf O O Hf Hf Hf O O Hf O Hf O O Hf Hf Hf O Hf O O O Hf O O Hf Hf Hf O O O O O O Hf O O Hf O O O O O O O O O O Hf O O Hf Hf O O O O W O W O W O O O O O W O O O O O O O Rb Rb W O W O O O O", "tags": "000010011100010000011100110110011101101110000110110000111001101111001000221212122212212122222111211121122122221122122121122111222221111112111111111111111111111111111111111", "positions_angstrom": [[8.664, 9.329, 6.04], [10.185, 8.838, 5.979], [7.684, 6.596, 5.893], [7.259, 2.282, 8.319], [7.855, 8.847, 11.437], [2.057, 10.131, 5.961], [5.978, 1.662, 7.526], [2.685, 5.501, 11.046], [4.434, 7.374, 11.725], [2.803, 2.385, 8.869], [9.453, 3.037, 5.047], [3.985, 9.291, 7.437], [4.941, 5.082, 6.067], [10.137, 10.408, 9.227], [10.035, 4.465, 7.296], [1.264, 8.725, 8.025], [8.048, 9.364, 7.56], [1.68, 3.224, 8.093], [7.469, 8.053, 8.36], [3.634, 9.749, 12.389], [3.58, 7.292, 9.269], [2.039, 9.896, 12.049], [6.226, 5.941, 5.55], [8.746, 0.332, 5.43], [5.27, 4.354, 8.974], [3.944, 6.371, 10.569], [8.416, 2.32, 7.204], [9.158, 0.752, 10.212], [4.178, 3.178, 9.104], [5.539, 1.998, 5.98], [4.389, 0.881, 5.709], [0.326, 6.139, 12.1], [0.085, 7.978, 10.259], [7.856, 1.405, 9.522], [3.386, 0.126, 6.751], [2.228, 2.037, 10.316], [0.503, 4.902, 9.756], [2.026, 5.938, 5.914], [8.575, 10.295, 11.361], [4.824, 8.947, 11.606], [6.764, 3.712, 8.904], [6.88, 1.986, 5.057], [7.811, 8.13, 5.292], [4.512, 8.522, 8.738], [0.859, 4.606, 8.21], [10.061, 1.916, 10.89], [1.088, 2.098, 11.438], [1.22, 8.806, 6.404], [1.158, 5.047, 11.247], [5.16, 5.345, 10.239], [9.922, 4.499, 5.667], [8.8, 5.603, 5.271], [1.813, 5.718, 7.515], [5.887, 7.891, 8.219], [10.461, 7.704, 11.868], [1.068, 3.617, 12.029], [6.378, 9.057, 12.087], [4.932, 5.23, 7.67], [3.539, 5.602, 5.448], [1.929, 9.763, 10.408], [1.448, 0.873, 12.436], [0.9, 5.006, 5.15], [4.806, 9.446, 10.044], [0.737, 9.221, 9.452], [7.772, 8.19, 9.937], [8.904, 7.93, 12.279], [4.967, 3.49, 5.756], [1.839, 7.519, 5.661], [1.045, 8.701, 12.601], [8.409, 1.913, 5.633], [7.998, 6.759, 7.508], [3.024, 1.074, 7.994], [6.773, 5.234, 23.428], [7.885, 3.484, 23.138], [5.055, 10.482, 20.828], [10.606, 10.481, 22.94], [3.684, 10.479, 19.265], [8.216, 1.735, 24.952], [6.46, 1.799, 21.28], [5.407, 1.731, 24.904], [10.605, 3.477, 22.936], [4.109, 10.481, 24.527], [3.587, 7.229, 15.727], [2.637, 10.48, 23.135], [7.886, 10.486, 23.138], [2.501, 8.81, 19.56], [1.521, 1.731, 23.417], [10.274, 10.582, 16.618], [1.523, 8.731, 23.42], [2.965, 8.732, 24.95], [2.964, 1.734, 24.943], [9.361, 3.481, 24.525], [1.523, 5.23, 23.418], [10.321, 3.457, 20.797], [9.205, 1.721, 21.134], [8.928, 0.063, 19.302], [6.774, 8.735, 23.426], [6.476, 5.134, 21.282], [10.559, 6.999, 20.869], [1.274, 5.153, 21.26], [5.357, 10.484, 22.944], [5.343, 7.001, 20.861], [2.385, 5.026, 19.437], [9.36, 10.483, 24.527], [8.218, 5.232, 24.954], [2.496, 1.693, 19.575], [10.659, 1.732, 24.896], [5.407, 5.232, 24.902], [2.635, 6.981, 23.136], [6.771, 1.734, 23.427], [2.15, 5.152, 14.511], [9.276, 8.556, 20.782], [4.11, 6.98, 24.528], [4.107, 3.481, 24.527], [10.308, 10.473, 20.825], [10.604, 6.98, 22.936], [5.407, 8.731, 24.9], [3.668, 3.403, 19.244], [2.964, 5.231, 24.948], [1.294, 8.745, 21.3], [6.416, 0.066, 19.378], [9.363, 6.981, 24.528], [8.217, 8.737, 24.953], [1.23, 1.76, 21.266], [5.078, 3.494, 20.788], [3.938, 1.726, 21.061], [5.356, 6.982, 22.943], [10.659, 5.229, 24.893], [5.356, 3.481, 22.944], [2.636, 3.483, 23.131], [10.659, 8.726, 24.896], [6.381, 3.452, 19.255], [8.078, 5.477, 17.404], [6.533, 8.827, 21.27], [4.008, 8.593, 20.951], [7.673, 8.927, 19.455], [1.466, 6.957, 19.375], [7.885, 6.985, 23.143], [7.754, 1.731, 19.623], [7.684, 5.046, 19.344], [8.7, 5.992, 14.715], [8.92, 3.394, 19.319], [9.293, 5.478, 20.561], [5.539, 5.995, 17.344], [2.79, 10.293, 16.525], [1.155, 3.406, 19.297], [2.155, 6.19, 15.866], [4.46, 9.634, 16.43], [5.227, 7.714, 17.001], [6.653, 8.572, 17.636], [6.247, 7.32, 15.34], [8.269, 1.219, 14.675], [8.867, 8.66, 15.504], [2.661, 1.408, 17.309], [10.145, 8.693, 16.618], [9.918, 2.96, 15.978], [9.39, 8.165, 18.11], [6.924, 6.964, 19.595], [4.019, 5.484, 20.579], [2.204, 10.382, 14.914], [1.773, 9.01, 17.369], [2.361, 5.208, 17.343], [5.088, 2.863, 16.761], [8.752, 3.66, 13.298], [7.324, 5.83, 15.741], [1.198, 10.484, 19.419], [9.045, 1.491, 16.195], [4.068, 7.779, 18.464], [6.588, 4.383, 15.099], [7.76, 1.714, 17.436], [0.617, 7.229, 15.86]]}, "run_times": ["melt and quench of 2 cells with the learned potential PET-MAD, 64 runs (171 atoms): 2,789 to 5,677 s each on 4 vCPUs (AMD EPYC, Intel Xeon).", "r²SCAN relaxation, 128 runs (171 atoms): 146 to 1,477 s each on 16 vCPUs (AMD EPYC, Intel Xeon).", "HSE06 single point, 4 runs (171 atoms): 483 to 1,180 s each on 16 vCPUs (AMD EPYC, Intel Xeon)."]}